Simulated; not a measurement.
{"formula": "Rb2KAg3As2", "space_group": "R-3m", "property": "effective masses", "method": {"name": "r²SCAN+rVV10 without spin–orbit coupling or phonons, as the bare bands' conductivity masses, averaged over each edge's carriers at 300 K", "program": "The DFT code and BoltzTraP2 26.3.1", "known_error": "In our tests against HSE06 with spin–orbit coupling, r²SCAN's mean masses were 8% off for the electrons of 12 semiconductors and 13% off for the holes of nine, which were mostly too light."}, "notes": ["A carrier's mass is the harmonic mean over directions.", "The distance to the next band is the least at one k-point, among the states within 0.1 eV of the edge.", "Spin–orbit coupling splits a degenerate valence top, and can make the holes' density-of-states mass lighter.", "Coordinates of k are in the reciprocal axes of the conventional cell.", "The remaining notes are on the crystal's structure and ground state.", "The gap in r²SCAN+rVV10 is typically 20 to 30% too narrow, by our tests."], "values": {"electron_mass_mₑ": 0.34, "electron_masses_by_direction_mₑ": {"in the ab plane": 0.24, "along c": 2.1}, "electron_density_of_states_mass_mₑ": 0.49, "effective_density_of_conduction_states_at_300_K_per_cm3": 8.5e+18, "conduction_bottom_at": "zone-boundary point k = (0, 0, 1.5)", "distance_to_the_next_conduction_band_eV": 0.77, "hole_mass_mₑ": 1.3, "hole_masses_by_direction_mₑ": {"in the ab plane": 1.4, "along c": 1.2}, "hole_density_of_states_mass_mₑ": 3.5, "effective_density_of_valence_states_at_300_K_per_cm3": 1.6e+20, "valence_top_at": "zone-boundary point k = (0, 0, 1.5)", "distance_to_the_next_valence_band_eV": 0.0}, "structure": {"cell": {"a": 6.077, "c": 21.547}, "sites": [["Rb", "6c", 0, 0, 0.4093], ["K", "3a", 0, 0, 0], ["Ag", "9d", 0.5, 0, 0.5], ["As", "6c", 0, 0, 0.2525]], "relaxed_in": "r²SCAN+rVV10", "starting_structure": "a calculated one from the Open Quantum Materials Database"}, "ground_state": {"method": "r²SCAN+rVV10", "program": "dft", "energy_above_hull_meV_per_atom": 28, "magnetic_order": "none"}, "notes_on_the_results": {"notes": ["Two bands meet at the valence top, to within 5 meV."]}, "run_times": {"this_property": ["r²SCAN+rVV10 single point with band energies (8 atoms, 50 k-points, bands at 32 k-points): 17 s on 4 vCPUs (Intel Xeon).", "r²SCAN+rVV10 single point with band energies, 5 runs (8 atoms, 50 k-points): from 6 s (bands at 257 k-points) to 20 s (bands at 320 k-points) on 16 vCPUs, summing to 69 s.", "BoltzTraP2, band interpolation and Boltzmann transport (8 atoms, 6 bands, 557 irreducible k-points): 19 s on 4 vCPUs (AMD EPYC).", "Together these used 21 vCPU-minutes."]}}